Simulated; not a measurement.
{"formula": "MgZnSeS", "space_group": "R3m", "property": "point defect", "of": {"defect": "Mg on Zn's site"}, "method": {"name": "HSE06 supercell at one k-point, with the atoms held where r²SCAN left them after a search in PBEsol, and corrected for its size", "program": "VASP 6.6.1, with our DFT code for the band gap and the permittivities, and pydefect 0.10.1 for the correction"}, "notes": ["Charges from +2 to −2 were calculated, in a supercell of 48 atoms whose images lie 10.6 Å apart. There, at one mean-value k-point, away from Γ, VASP relaxed 17 defect structures with PBEsol, and then, with r²SCAN, the best at each charge that the defect held. A relaxation stops, often at its first step in the second functional, once it is predicted to gain under 4 meV more in the first or 8 meV in the second, and that gain is counted. One that runs out of steps may have up to 50 meV left. The size correction (after Kumagai and Oba) uses a static permittivity of 7.6 to 7.9 by axis.", "VASP then ran HSE06 on one of the defect's structures and on the perfect cell, with the atoms held. Those are the states that were stable in r²SCAN or might become so, and the hybrid hasn't tested any other charge. The valence-band top is the perfect cell's highest level, moved by r²SCAN's step from its k-point to the true top, and the gap of 3.0 eV is HSE06's by our DFT code.", "An electron that might trap itself beside it wasn't sought. Only the nearest neighbours are listed, so longer bonds may be left out.", "The remaining notes are on the crystal's structure and ground state.", "The gap in r²SCAN is typically 20 to 30% too narrow, by our tests."], "caution": "Some of these results are doubtful; see the notes after them.", "structure": {"cell": {"a": 4.011, "c": 19.619}, "sites": [["Mg", "3a", 0, 0, 0], ["Zn", "3a", 0, 0, 0.4923], ["Se", "3a", 0, 0, 0.8683], ["S", "3a", 0, 0, 0.3731]], "relaxed_in": "r²SCAN", "starting_structure": "a calculated one from the Alexandria database"}, "values": {"host_band_gap_eV": 3.02, "stable_charges": [0], "transition_levels": []}, "ground_state": {"method": "r²SCAN", "program": "our DFT code", "energy_above_hull_meV_per_atom": 26, "magnetic_order": "none"}, "notes_on_the_results": {"notes": ["The defect is neutral at every Fermi level, with no level found in the gap. No positive state was found to be stable in the gap. No negative state was found to be stable in the gap.", "Counting from the valence-band top, the study from r²SCAN's energies, in the same gap, has no level in the gap.", "At a charge of 0, it has 1 S at 2.43 Å and 3 Se at 2.56 Å, where Zn had 1 S at 2.34 Å and 3 Se at 2.46 Å.", "HSE06 often makes so wide a gap too narrow, by a few tenths of an eV or, in the widest, by over 2 eV, so levels may lie further from one edge or both than is given, and one just inside the true gap may be missed."], "on_the_method": {"known_error": "This sort of defect wasn't checked systematically, but donors' levels deeper than 0.1 eV were 0.3 eV from measured ones on average, and anion vacancies' 0.5 eV."}}, "run_times": {"this_property": ["Our DFT code, r²SCAN single point (4 atoms, 108 k-points): 4 s on 4 vCPUs (AMD EPYC).", "Our DFT code, HSE06 single point (4 atoms, 108 k-points): 11 s on 16 vCPUs (AMD EPYC).", "Our DFT code, r²SCAN single point with band energies (4 atoms, 196 k-points, bands at 4 k-points): 5 s on 4 vCPUs (AMD EPYC).", "Our DFT code, r²SCAN DFPT Γ-point phonons, permittivity and Born charges with their ground state (4 atoms, 196 k-points, further k-points of its own for the field's response): 27 s on 4 vCPUs (AMD EPYC).", "pydefect, finite-size charge corrections, 15 runs: 1 to 4 s each on 4 vCPUs (AMD EPYC), summing to 40 s.", "Its runs, timed or not, include those on the perfect crystal, and the semilocal search for the defect's structures."]}}